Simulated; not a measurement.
{"formula": "SrFe2As2", "space_group": "I4/mmm", "property": "altermagnetism and spin splitting", "method": {"name": "r²SCAN", "program": "dft", "known_error": "Its classing of a given order agreed with a second analysis for all 137 antiferromagnets in our tests, so it is as sure as the calculated order and structure."}, "notes": ["In the calculated order, spins are opposed in half of the Fe–Fe pairs at 2.81 Å and in all at 3.97 Å. The real crystal's pattern can be another.", "The remaining notes are on the crystal's structure and ground state.", "In square sheets of Fe in tetrahedra, r²SCAN gives moments that are too large, and often a gap. Real crystals with such sheets are mostly metals, with smaller moments or, as in FeSe and LiFeAs, no magnetic order.", "r²SCAN can give a metal moments that are too large, or that the real one lacks, and can choose the wrong order."], "caution": "The crystal's structure or ground state is in some doubt; see the notes after the results.", "values": {"is_altermagnet": false, "largest_spin_moment_within_a_sphere_μB": 2.86}, "measured": ["Measured: ordered moment 0.94 μB (for Fe)."], "structure": {"cell": {"a": 3.972, "c": 12.664}, "sites": [["Sr", "2a", 0, 0, 0], ["Fe", "4d", 0, 0.5, 0.25], ["As", "4e", 0, 0, 0.3611]], "relaxed_in": "r²SCAN", "starting_structure": "a measured one from the Crystallography Open Database"}, "ground_state": {"method": "r²SCAN", "program": "dft", "energy_above_hull_meV_per_atom": 0, "magnetic_order": "antiferromagnetic"}, "notes_on_the_results": {"notes": ["It isn't an altermagnet, since a translation takes one spin's atoms to the other's, which makes the two spins' bands the same at every k-point. None of the orders that were searched is one.", "The remaining notes are on the crystal's structure and ground state.", "In its magnetic order, a distortion strains the crystal by up to 2.1%, which is averaged out in the structure that is given."]}}